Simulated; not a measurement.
{"formula": "Gd5Bi3", "space_group": "P6_3/mcm", "property": "altermagnetism and spin splitting", "method": {"name": "r²SCAN+rVV10", "program": "dft", "known_error": "Its classing of a given order agreed with a second analysis for all 137 antiferromagnets in our tests, so it is as sure as the calculated order and structure."}, "notes": ["The values leave out spin–orbit coupling.", "The remaining notes are on the crystal's structure and ground state.", "A non-collinear magnetic order, of which none was calculated, may be lower."], "caution": "The crystal's structure or ground state is in some doubt; see the notes after the results.", "values": {"is_altermagnet": false, "largest_spin_moment_within_a_sphere_μB": 7.54, "best_other_order_less_best_altermagnet_meV_per_magnetic_atom": -83}, "structure": {"cell": {"a": 9.25, "c": 6.41}, "sites": [["Gd", "4d", "1/3", "2/3", 0], ["Gd", "6g", 0.2505, 0, 0.25], ["Bi", "6g", 0.6138, 0, 0.25]], "relaxed_in": "r²SCAN+rVV10", "starting_structure": "a calculated one from the Open Quantum Materials Database"}, "ground_state": {"method": "r²SCAN+rVV10", "program": "dft", "energy_above_hull_meV_per_atom": 0, "magnetic_order": "antiferromagnetic"}, "notes_on_the_results": {"notes": ["In the calculated order, spins are parallel out to 3.20 Å, and opposed in 1/6 of the Gd1–Gd2 pairs at 3.88 Å and in 1/3 of the Gd2–Gd2 pairs at 3.95 Å. An element's sites are numbered as they come in the structure. The real crystal's pattern can be another.", "It isn't an altermagnet, since a translation takes one spin's atoms to the other's, which makes the two spins' bands the same at every k-point. Of the orders that were searched, the best altermagnet lies 83 meV per Gd higher. That compares the best order of each sort on the structure and k-points of the search's rougher runs, and so leaves out what each gains by relaxing.", "The remaining notes are on the crystal's structure and ground state.", "In its magnetic order, a distortion strains the crystal by up to 0.4% and shifts atoms by up to 0.09 Å, which is averaged out in the structure that is given.", "r²SCAN+rVV10 can choose the wrong magnetic order in a metal."]}}